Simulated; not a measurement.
{"formula": "MgTe", "space_group": "F-43m", "property": "Seebeck coefficient against doping and temperature", "of": {"carriers": "holes"}, "method": {"name": "Boltzmann equation at a constant relaxation time, on HSE06's bands with spin–orbit coupling, as our own script fitted them to its levels and r²SCAN's", "program": "The DFT code and BoltzTraP2 26.3.1"}, "notes": ["BoltzTraP2 interpolated the bands from 82 k-points that symmetry leaves distinct, and misses further points near the edges by about 1 meV.", "Each mass is that of one parabolic band with as many holes and the same conductivity or Seebeck coefficient.", "While one sign of carrier conducts, the coefficient depends on how the relaxation time changes with energy, and not on its length. The second set of values has scattering in proportion to the density of states, which in doped crystals missed measurements by more, nearly always falling short, and sometimes had the wrong sign.", "Doping only moves the Fermi level in the static crystal's bands, which is crude at 10²¹ per cm³. Phonon drag and polarons are left out, and whether the crystal can be so doped or so heated isn't calculated.", "The remaining notes are on the crystal's structure and ground state.", "The gap in r²SCAN+rVV10 is typically 20 to 30% too narrow, by our tests.", "With spin–orbit coupling a gap in r²SCAN+rVV10 is usually too narrow, so it needn't be nearer the real one than the gap without."], "caution": "Some of these results are doubtful; see the notes after them.", "structure": {"cell": {"a": 6.441}, "sites": [["Mg", "4a", 0, 0, 0], ["Te", "4c", 0.25, 0.25, 0.25]], "relaxed_in": "r²SCAN+rVV10", "starting_structure": "a calculated one from the Open Quantum Materials Database"}, "values": {"net_doping_per_cm3": [1e+18, 1e+19, 1e+20, 1e+21], "seebeck_coefficient_microvolt_per_K": {"300 K": [543, 346, 164, 51], "600 K": [640, 442, 250, 99], "900 K": [701, 504, 309, 141]}, "seebeck_coefficient_with_scattering_by_density_of_states_microvolt_per_K": {"300 K": [488, 293, 118, 24], "600 K": [580, 383, 193, 51], "900 K": [635, 437, 243, 80]}, "conductivity_over_relaxation_time_1e18_per_ohm_m_s": {"300 K": [0.031, 0.31, 3.0, 26], "600 K": [0.029, 0.29, 2.8, 25], "900 K": [0.027, 0.27, 2.7, 24]}, "fermi_level_below_the_valence_band_top_eV": {"300 K": [-0.1, -0.04, 0.04, 0.22], "600 K": [-0.25, -0.13, 0.0, 0.2], "900 K": [-0.43, -0.25, -0.07, 0.18]}, "conductivity_mass_in_electron_masses": {"300 K": [0.92, 0.92, 0.94, 1.1], "600 K": [0.98, 0.98, 1.0, 1.1], "900 K": [1.0, 1.1, 1.1, 1.2]}, "seebeck_mass_in_electron_masses": {"300 K": [1.5, 1.5, 1.5, 1.7], "600 K": [1.6, 1.6, 1.6, 1.8], "900 K": [1.7, 1.7, 1.7, 1.9]}, "highest_power_factor_over_relaxation_time_1e10_W_per_m_K2_s": {"300 K": 8.3, "600 K": 25, "900 K": 48}, "doping_at_that_power_factor_per_cm3": {"300 K": 2e+20, "600 K": 8e+20, "900 K": 1e+21}, "seebeck_coefficient_at_that_power_factor_microvolt_per_K": {"300 K": 130, "600 K": 110, "900 K": 141}, "gap_of_these_bands_eV": 3.05}, "ground_state": {"method": "r²SCAN+rVV10", "program": "dft", "energy_above_hull_meV_per_atom": 0, "magnetic_order": "none"}, "notes_on_the_results": {"notes": ["The bands are r²SCAN's, corrected by a fit to HSE06's own levels at 56 k-points. Near the edges the fit misses a point that is left out of it by about 1 meV, on average.", "The bands have a gap of 3.05 eV, against a gap of 2.90 eV in r²SCAN with spin–orbit coupling.", "Within 0.3 eV of their top, the valence bands have maxima at Γ (one valley, shared by 2 bands).", "The highest power factor is sought among the dopings of 10¹⁷ to 10²¹ per cm³ that give the coefficient the carriers' own sign, and leave the Fermi level within 0.5 eV of the gap. At 900 K it is still rising at one of those limits."], "on_the_method": {"known_error": "In our only tests with gaps over 1 eV in r²SCAN, on three oxides and TiCoSb, whose gaps reach 2.2 eV, it fell short of all 14 measured coefficients, typically by a third."}}, "run_times": {"this_property": ["r²SCAN single point, 2 runs (2 atoms): 3 s (5×5×5 k-mesh) and 4 s (8×8×8 k-mesh) on 4 vCPUs (Intel Xeon).", "r²SCAN single point with band energies, 2 runs (2 atoms, 5×5×5 k-mesh): 3 s (bands at 11 k-points) and 4 s (bands at 47 k-points) on 4 vCPUs.", "r²SCAN+SOC single point with band energies, 5 runs (2 atoms, 5×5×5 k-mesh): from 7 s (bands at 29 k-points) to 14 s (bands at 75 k-points) on 4 vCPUs, summing to 45 s.", "Gaussian-process model of a hybrid's correction to the bands, 3 runs: 1 s each on 4 vCPUs (AMD EPYC), summing to 3 s.", "HSE06+SOC single point with band energies, 2 runs (2 atoms, 4×4×4 k-mesh, light settings): 15 s (bands at 20 k-points) and 21 s (bands at 28 k-points) on 16 vCPUs (AMD EPYC).", "BoltzTraP2, band interpolation and Boltzmann transport (2 atoms, 10 bands, 82 irreducible k-points): 11 s on 4 vCPUs (AMD EPYC).", "BoltzTraP2, band interpolation and search for valleys (2 atoms, 10 bands, 82 irreducible k-points): 8 s on 4 vCPUs (AMD EPYC).", "Together these used 15 vCPU-minutes."]}}